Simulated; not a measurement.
{"formula": "Sc3Ni2PdGa3", "space_group": "P-62m", "property": "orbital make-up of the electronic states", "method": {"name": "r²SCAN, with Löwdin's projections of the states", "program": "our DFT code", "known_error": "In our tests on 61 crystals, our DFT code and VASP agreed within 0.05 eV on a centre and 1 point on a share nine times in ten, but another choice of orbitals often changes a share by 10 to 60% of itself, and typically moves a centre by 0.1 eV, or by 0.3 for an early metal's d and 0.7 for a metal's p."}, "notes": ["Our DFT code projects the states on free atoms' orbitals, made orthogonal by Löwdin's method, and our own script averages over energy, so counts and shares are approximate.", "A shell's centre is the mean energy of the middle 80% of its filled states, over all its element's atoms, and its marks are the means around their 10% and 90% points. Its count includes its share of the bonds, so a formally empty shell has one too.", "Energies are from the Fermi level, and states are counted down to −12 eV, or −17 for Sc 3d, Ga 4s and Ga 4p. A shell may have gaps between its marks, so its centre is a mean and needn't be a level. Weight in a distant band can pull a mark far out, and the centre too.", "Densities of states are of both spins, and are converged to about 5%, except beside narrow peaks and in dips. Those at the Fermi level are averaged over about 0.1 eV, so beside a steep edge they take in its tail.", "The rest of the states lies in shells that aren't named, such as most elements' outer s, or in no orbital, as between the atoms. Most metals' empty p shells aren't projected on, so their neighbours' counts and shares take in part of that weight.", "The d shell of Sc is wide enough to take in part of the neighbours' states, so its weight in the filled states and at the Fermi level can be too high."], "structure": {"cell": {"a": 7.049, "c": 3.349}, "sites": [["Sc", "3f", 0.4019, 0, 0], ["Ni", "2d", "1/3", "2/3", 0.5], ["Pd", "1a", 0, 0, 0], ["Ga", "3g", 0.7188, 0, 0.5]], "relaxed_in": "r²SCAN", "starting_structure": "a calculated one from the Open Quantum Materials Database"}, "values": {"filled_shells": {"Sc 3d": {"electrons_per_atom": 1.9, "centre_eV": -1.99, "lower_mark_eV": -5.3, "upper_mark_eV": -0.2}, "Ni 3d": {"electrons_per_atom": 8.9, "centre_eV": -1.93, "lower_mark_eV": -2.7, "upper_mark_eV": -1.1}, "Pd 4d": {"electrons_per_atom": 9.2, "centre_eV": -3.74, "lower_mark_eV": -5.2, "upper_mark_eV": -2.2}, "Ga 4s": {"electrons_per_atom": 1.2, "centre_eV": -6.67, "lower_mark_eV": -8.4, "upper_mark_eV": -2.4}, "Ga 4p": {"electrons_per_atom": 2.5, "centre_eV": -2.62, "lower_mark_eV": -5.7, "upper_mark_eV": -0.4}}, "states_at_the_fermi_level_per_eV_per_atom": 0.6, "mean_states_per_eV_per_atom_in_ranges_from_the_fermi_level": {"−1.5 to 0 eV": 0.68, "−0.3 to 0 eV": 0.7, "0 to 0.3 eV": 0.5, "0 to 1.5 eV": 0.43}, "shares_at_the_fermi_level_percent": {"Sc 3d": 42, "Ga 4p": 28, "Ni 3d": 13, "Pd 4d": 4, "Ga 4s": 1, "the rest": 12}, "states_at_the_fermi_level_per_eV_per_atom_of_its_element": {"Sc 3d": 0.75, "Ni 3d": 0.35, "Pd 4d": 0.19, "Ga 4s": 0.022, "Ga 4p": 0.5}}, "ground_state": {"method": "r²SCAN", "program": "our DFT code", "energy_above_hull_meV_per_atom": 18, "magnetic_order": "none"}, "notes_on_the_results": {"notes": ["Within 1.5 eV of the Fermi level the density of states, per eV and atom and averaged over about 0.1 eV, is highest (0.81) at the lower end of that range. Within 1.5 eV of the Fermi level it is lowest (0.25) at +0.75 eV."]}, "run_times": {"this_property": ["Our DFT code, r²SCAN single point with density of states (9 atoms, 396 k-points, 2,420-point k-mesh for the density of states): 25 s on 16 vCPUs (AMD EPYC)."]}}